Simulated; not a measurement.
{"formula": "ScZr4Ti", "space_group": "C2/c", "property": "Bader charges", "method": {"name": "r²SCAN, with Bader's analysis of the density", "program": "our DFT code", "known_error": "In our tests on over 100 crystals, our DFT code's and VASP's mean charges of an element differed by 0.01 e in the median, and by about 0.3 e at most, in perchlorates, where our DFT code's match a calculation with all the electrons."}, "notes": ["Sites are numbered by element in the order of the structure's list, and are given only where an element's atoms differ by 0.05 e or more.", "A Bader charge is not an oxidation state: in a salt it's usually smaller, and in an alloy it also counts how the atoms share the space.", "Our own script averages the atoms' charges, and gives any maximum of the density on a bond between two like atoms of a non-metal or metalloid to those atoms.", "Electrons between the atoms, as in an electride, count as an atom's unless the density has a maximum there."], "values": {"mean_charges_e": {"Sc": 1.1, "Zr": -0.22, "Ti": -0.2}, "charges_of_unlike_sites_e": {"Zr1": -0.08, "Zr2": -0.37}, "mean_basin_volumes_Å3": {"Sc": 14.6, "Zr": 25.3, "Ti": 19.5}}, "structure": {"cell": {"a": 7.641, "b": 13.059, "c": 5.833, "beta": 111.53}, "sites": [["Sc", "4e", 0, 0.0967, 0.25], ["Zr", "8f", 0.0922, 0.3082, 0.5476], ["Zr", "8f", 0.2056, 0.1079, 0.8559], ["Ti", "4e", 0, 0.5021, 0.25]], "relaxed_in": "r²SCAN", "starting_structure": "a calculated one from the Alexandria database"}, "ground_state": {"method": "r²SCAN", "program": "our DFT code", "energy_above_hull_meV_per_atom": 97, "magnetic_order": "none"}, "run_times": {"this_property": ["Our DFT code, r²SCAN single point with Bader charges (12 atoms, 336 k-points): 43 s on 16 vCPUs (Intel Xeon)."]}}